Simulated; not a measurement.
{"step": "SiH3CH3* → CH3* + SiH3*", "covered_by": "CH3*, 6 in the cell, or 5.4 a nm²", "face": "CoSi₂(111)", "about": "Part of a network of reactions for the thermal atomic layer deposition of CoSi2 on itself. The slab was cut from the crystal at rev-vdW-DF2's lattice (a = 5.349 Å), and is 10.7 Å thick, with its lowest 50% of atoms held and Si outermost. In rev-vdW-DF2 it had the lowest surface energy of 18 endings of 9 low-index faces that aren't polar, each in its smallest cell, at chemical potentials midway between those of the film's equilibria with its two neighbouring solids. In rev-vdW-DF2's tests of this slab with Cl, CO and an adatom, a finer k-mesh than the energies' moved an energy of adsorption by up to 0.02 eV (1.6%), a wider cell (where the site was the same) by 0.01 eV (1.2%), and more held layers by 0.09 eV (7.5%), where the percentages are of those energies' mean size.", "method": "Plane-wave PAW DFT in our DFT code. rev-vdW-DF2 made the structures and vibrations, from starts that learned potentials proposed, and r²SCAN+rVV10, optB88-vdW and RPBE are single points on those structures. optB88-vdW is close kin to rev-vdW-DF2, so their agreement shows little. RPBE has no dispersion, so it binds large fragments too weakly, to the slab and to each other. A star marks what is adsorbed. Energies are electronic, with no zero-point energy unless they say so. PET-MAD ran with D3 dispersion. The slab is Co36Si72, with its lowest 54 atoms held, in a cell of 1.12 nm² by 27.5 Å, with a dipole correction. Its k-mesh is 2×2 shifted for structures and 3×3 shifted for energies, which are extrapolated from a Gaussian smearing of 0.2 eV. Each energy had a search for lower electronic states. rev-vdW-DF2's also tested for a magnet, and the other methods have spin only where it found one. In a bond or a structure the slab's atoms are marked (s) and the layer's (l), and z is from the slab's highest atom under the layer alone. Atoms count as bonded within 1.22 times the sum of their covalent radii plus 0.1 Å, and hollows of different stacking aren't told apart. Wavenumbers are with the slab held still, so by the reduced mass the stretch of a bond to one of its atoms is too low, by up to about half where that atom is much the lighter. The layer is held still too, so the stretch of a heavy atom's bond to one of its light atoms can be several times too low. The layer's copies are spectators, and whatever the equation names is added to them. Every structure has that same count, which stay whole on the slab but are arranged anew, and its energy is taken against the layer alone, as its own search arranged it, which needn't be the lowest way. What is added can squeeze the spectators into the rest of a small cell, which can cost more than on a wide face at this coverage. Only a metal atom that is added, bare or in a complex, may bond to spectators, and not if one of its ligands is their like. Any other bond to one counts as another species, and so as another step. Whether such a layer would form, or last at a process's temperature, isn't tested here. Each reactant and product is at its lowest found, in a cell of its own with the whole layer. But SiH3CH3* was sought by landing the free molecule, so a lower form may lie behind a barrier. A path may pass through such a form, and the values still count from the given one.", "the_layer_alone_in_rev-vdW-DF2": {"copies_by_their_bonds": {"C to 1 Si": 6}, "it_rebuilds_the_face": "It moves atoms of the slab by up to about 0.9 Å."}, "search": "The learned potential PET-MAD began 18 scans and 40 guesses with the bonds half made, tried tops in 112 further arrangements of the spectators, and refined the lowest. DFT tried 3 of its lowest paths, and a lower one may exist. Moves between sites, of the spectators too, are taken to be faster than the step.", "known_errors": ["Against 15 barriers of small molecules on Ru, Rh, Ir and NiAl, derived from measurements (three are those of functionals that match molecular beams, one of them RPBE), the mean absolute error was 0.41 eV (46% of the mean size) in rev-vdW-DF2, 0.50 (55%) in r²SCAN+rVV10, 0.35 (39%) in optB88-vdW and 0.16 (18%) in RPBE. On average rev-vdW-DF2 put the 7 from the gas 0.56 eV (77%) too low, the 5 splittings on the surface 0.29 eV (31%) too low and the 3 recombinations 0.28 eV (22%) too high. In rev-vdW-DF2, 29 differences between them of over 0.2 eV (0.87 on average) were 58% off, and 86% had the right sign. So rev-vdW-DF2 missed our pass mark (0.2 eV and 25%, with differences under 50% off and 85% right in sign). RPBE met it. Trends between faces are barely tested. No measured case had a halogen, a precursor or a large ligand, or was on Mo or a silicide.", "That check is of clean faces. Among spectators only two values were checked, water's binding among O on Ru and CO's barrier to burning among O on Rh (with 0.44 of a layer, against the measured 0.5), and the mean absolute error was 0.18 eV (20% of the mean size) in rev-vdW-DF2, 0.33 (37%) in r²SCAN+rVV10, 0.18 (21%) in optB88-vdW and 0.27 (30%) in RPBE. These are too few for a pass.", "A lower arrangement may exist. A fragment that is no step's reactant has seldom had such a start.", "Of 161 random states and tops on covered faces, a search twice as long from another seed found one lower by over 0.1 eV for 29 (18%), by 1.12 eV at most, and only a higher one for 25. It found one for 1 of the 2 that had none.", "In 14 random cases with no spin in the narrower cells, VASP's r²SCAN+rVV10 gave the saddles' heights over their two ends within 0.008 eV of this program's on average (1.0% of their mean size), and 0.04 eV at worst."], "outcome": "The top is a saddle that was converged on DFT's forces, with a negative curvature along its mode. DFT relaxations from its two sides gave the structures before and after it. Those could stop at 0.05 eV/Å, so either may be a shelf and no true minimum.", "top_above_the_reactants_eV": {"covered": {"rev-vdW-DF2": 1.81, "r²SCAN+rVV10": 1.93, "optB88-vdW": 1.87, "RPBE": 2.22, "range": "0.41 eV, 21% of their mean size (0.12 eV without RPBE)"}, "clean": {"rev-vdW-DF2": 1.71, "r²SCAN+rVV10": 1.65, "optB88-vdW": 1.8, "RPBE": 1.96}}, "top_above_the_free_molecule_eV": {"covered": {"rev-vdW-DF2": 1.48, "r²SCAN+rVV10": 1.63, "optB88-vdW": 1.42, "RPBE": 2.44, "range": "1.02 eV, 59% of their mean size (0.21 eV without RPBE)", "signs": "agree"}, "clean": {"rev-vdW-DF2": 1.43, "r²SCAN+rVV10": 1.37, "optB88-vdW": 1.46, "RPBE": 2.1}}, "top_above_the_products_eV": {"covered": {"rev-vdW-DF2": 2.63, "r²SCAN+rVV10": 2.86, "optB88-vdW": 2.62, "RPBE": 2.69, "range": "0.24 eV, 9% of their mean size (0.24 eV without RPBE)"}, "clean": {"rev-vdW-DF2": 2.44, "r²SCAN+rVV10": 2.64, "optB88-vdW": 2.41, "RPBE": 2.41}}, "reaction_energy_eV": {"covered": {"rev-vdW-DF2": -0.82, "r²SCAN+rVV10": -0.92, "optB88-vdW": -0.75, "RPBE": -0.47, "range": "0.45 eV, 61% of their mean size (0.17 eV without RPBE)", "signs": "agree"}, "clean": {"rev-vdW-DF2": -0.74, "r²SCAN+rVV10": -0.99, "optB88-vdW": -0.61, "RPBE": -0.44}}, "rise_of_the_top_from_the_clean_face_eV": {"rev-vdW-DF2": 0.05, "r²SCAN+rVV10": 0.25, "optB88-vdW": -0.03, "RPBE": 0.34, "range": "0.37 eV, 221% of their mean size (0.28 eV without RPBE)", "signs": "too near zero to tell"}, "rates": {"about": "By transition-state theory, at kT/h over the highest in free energy of the top and the two sides, with no tunnelling, diffusion or count of equivalent paths. Where two fragments meet, a constant is per site, and is to be multiplied by both coverages. The adsorbate's atoms vibrate harmonically on a rigid slab, with imaginary modes and those under 50 cm⁻¹ raised to that, which understates the entropy of what is loosely bound. They leave out the layer's own vibrations and the entropy of its arrangements.", "°C": [200, 300, 400], "forward": {"rev-vdW-DF2_zero_point_change_to_the_top_eV": -0.05, "rev-vdW-DF2_prefactor_over_the_top_at_300_°C_per_s": "1.1e+11", "log10_rate_constant_per_s": {"rev-vdW-DF2": [-7.7, -4.5, -2.1], "r²SCAN+rVV10": [-9.0, -5.5, -3.1], "optB88-vdW": [-8.4, -5.0, -2.6], "RPBE": [-12.2, -8.1, -5.3], "range": [4.5, 3.6, 3.2], "range_without_RPBE": [1.3, 1.0, 1.0]}}, "backward": {"rev-vdW-DF2_zero_point_change_to_the_top_eV": -0.02, "rev-vdW-DF2_prefactor_over_the_top_at_300_°C_per_s": "1.5e+13", "log10_rate_constant_per_s": {"rev-vdW-DF2": [-14.7, -9.8, -6.3], "r²SCAN+rVV10": [-17.1, -11.7, -8.0], "optB88-vdW": [-14.6, -9.7, -6.2], "RPBE": [-15.3, -10.3, -6.8], "range": [2.5, 2.0, 1.8], "range_without_RPBE": [2.5, 2.0, 1.8]}}, "from_the_gas": {"about": "Of an ideal gas that is trapped at every collision, and then either leaves or takes this step, on 15 sites a nm². It assumes a free way to where the path begins, which may be a ready hole in the layer, so the real chance may be orders of magnitude lower.", "collisions_per_site_and_s_at_10_Pa": [12000.0, 11000.0, 10000.0], "log10_chance_per_collision_if_the_way_in_is_free": {"rev-vdW-DF2": [-19.6, -16.7, -14.7], "r²SCAN+rVV10": [-21.2, -18.0, -15.8], "optB88-vdW": [-19.0, -16.2, -14.3], "RPBE": [-29.8, -25.2, -21.9], "range": [10.8, 9.0, 7.6], "range_without_RPBE": [2.2, 1.8, 1.5]}}}, "in_rev-vdW-DF2": {"apart": {"SiH3CH3*": "it lies clear of the slab", "CH3*": "C to 1 Si", "SiH3*": "Si to 1 Co and 1 Si; H to 1 Si"}, "along_the_path": {"before": {"eV_against_the_top_on_the_structures_mesh": -1.76, "parting_C1–Si5_Å": 1.88, "bonded": "it lies clear of the slab"}, "top": {"eV_against_the_top_on_the_structures_mesh": 0.0, "parting_C1–Si5_Å": 2.19, "bonded": "Si to 1 Si"}, "after": {"eV_against_the_top_on_the_structures_mesh": -2.37, "parting_C1–Si5_Å": 3.71, "bonded": "C to 1 Si; Si to 1 Si"}}, "at_the_top": {"bonds_to_the_slab_Å": {"Si5–Si(s)": [2.56]}, "own_bonds_Å": {"C1–H2": 1.08, "C1–H3": 1.1, "C1–H4": 1.09, "C1–Si5": 2.19, "Si5–H6": 1.51, "Si5–H7": 1.53, "Si5–H8": 1.5}, "bader_charge_e": -0.14, "bader_charges_e": {"C1": -0.49, "H2": 0.05, "H3": 0.04, "H4": 0.04, "Si5": 2.13, "H6": -0.65, "H7": -0.61, "H8": -0.64}, "work_function_eV": {"the_layer_alone": 4.23, "with_it": 4.48}, "wavenumbers_cm-1": "471i 97 110 167 176 236 248 324 508 549 705 750 809 860 932 1006 1284 1374 1912 2060 2091 2950 3082 3176", "to_the_nearest_spectators_Å": ["H2–H(l) 2.06", "H7–H(l) 2.45", "Si5–H(l) 2.94"], "structure_Å": "C1 0.00 0.00 2.03; H2 -0.04 1.02 1.65; H3 0.62 -0.17 2.92; H4 -0.09 -0.87 1.37; Si5 -2.13 -0.07 2.55; H6 -1.92 1.03 3.56; H7 -3.66 -0.02 2.56; H8 -1.94 -1.44 3.13; Si(s) -2.50 0.20 0.03; H(l) 0.17 2.95 2.32; H(l) -5.99 -0.75 2.34; H(l) -4.24 -2.10 2.30"}}, "notes": ["The two faces' tops are bound in unlike ways, so their difference includes a change of path.", "In RPBE the reactant lies above the free molecule at this structure, so barriers and rates from that state mean little there."], "notes_on_the_results": {"doubts": ["SiH3CH3*, with the layer, moves an atom of the slab by about 0.9 Å, so it doesn't simply lie on the face as that was cut.", "CH3*, with the layer, moves an atom of the slab by about 0.93 Å, so it doesn't simply lie on the face as that was cut.", "SiH3*, with the layer, moves an atom of the slab by about 0.85 Å, so it doesn't simply lie on the face as that was cut.", "The top, with the layer, moves an atom of the slab by about 0.92 Å, so it doesn't simply lie on the face as that was cut."]}, "run_times": ["a search for a fragment's layers with the learned potential PET-MAD (168 atoms): 4,833 s on 16 vCPUs (AMD EPYC).", "anneals by molecular dynamics, and relaxations with a learned potential, and not DFT (132 atoms): 98 s on one shared H100.", "relaxations with a learned potential, and not DFT (132 atoms): 2 s on one shared H100.", "rev-vdW-DF2 relaxation of a slab in our DFT code, 5 runs (132 atoms): 60 to 182 s each on 16 vCPUs (AMD EPYC).", "rev-vdW-DF2 single point on a slab in our DFT code, with a search for lower electronic states, 3 runs (132 to 140 atoms): 100 to 344 s each on 16 vCPUs (AMD EPYC, Intel Xeon).", "a search for a fragment's poses with the learned potential PET-MAD (116 atoms): 363 s on 16 vCPUs (AMD EPYC).", "a search for a step's saddles with the learned potential PET-MAD, 2 runs (116 to 140 atoms): 3,020 to 5,130 s each on 16 vCPUs (AMD EPYC).", "a search for a fragment's poses among spectators with the learned potential PET-MAD (140 atoms): 1,134 s on 16 vCPUs (Intel Xeon).", "rev-vdW-DF2 search for a saddle and its ends in our DFT code, with the learned potential PET-MAD choosing the steps (140 atoms): 963 s on 16 vCPUs (AMD EPYC).", "r²SCAN+rVV10 single point on a slab in our DFT code, with a search for lower electronic states, 2 runs (132 to 140 atoms): 192 to 267 s each on 16 vCPUs (AMD EPYC, Intel Xeon).", "optB88-vdW single point on a slab in our DFT code, with a search for lower electronic states, 2 runs (132 to 140 atoms): 50 to 56 s each on 16 vCPUs (AMD EPYC).", "RPBE single point on a slab in our DFT code, with a search for lower electronic states, 2 runs (132 to 140 atoms): 42 to 64 s each on 16 vCPUs (AMD EPYC, Intel Xeon).", "rev-vdW-DF2 force constants of an adsorbate by finite differences in our DFT code, 2 runs (140 atoms): 278 to 1,170 s each on 16 vCPUs (AMD EPYC, Intel Xeon)."]}